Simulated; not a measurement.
{"formula": "C2H6ClCuN7", "space_group": "P2_1/c", "property": "orbital make-up of the electronic states", "method": {"name": "r²SCAN+rVV10, with Löwdin's projections of the states", "program": "our DFT code", "known_error": "In our tests on 61 crystals, our DFT code and VASP agreed within 0.05 eV on a centre and 1 point on a share nine times in ten, but another choice of orbitals often changes a share by 10 to 60% of itself, and typically moves a centre by 0.1 eV, or by 0.3 for an early metal's d and 0.7 for a metal's p."}, "notes": ["Our DFT code projects the states on free atoms' orbitals, made orthogonal by Löwdin's method, and our own script averages over energy, so counts and shares are approximate.", "A shell's centre is the mean energy of the middle 80% of its filled states, over all its element's atoms, and its marks are the means around their 10% and 90% points. Its count includes its share of the bonds, so a formally empty shell has one too.", "Energies are from the valence-band top, and states are counted down to −12 eV. A shell may have gaps between its marks, so its centre is a mean and needn't be a level. Weight in a distant band can pull a mark far out, and the centre too.", "The shares of the highest filled and the lowest empty state are means over any states that are degenerate with them. Those within 0.3 eV can differ, since a flatter band nearby can outweigh that state.", "The rest of the states lies in shells that aren't named, such as most elements' outer s, or in no orbital, as between the atoms. Most metals' empty p shells aren't projected on, so their neighbours' counts and shares take in part of that weight.", "The remaining notes are on the crystal's structure and ground state.", "r²SCAN makes azides too stable beside N₂. So an azide can seem stable though the real one would release energy by giving off N₂.", "Without a U, the gap in r²SCAN+rVV10 of a compound with moments on an open d shell can be several times too narrow.", "r²SCAN+rVV10 can choose the wrong magnetic order, or give one to a crystal that really has none."], "caution": "Some of these results are doubtful; see the notes after them.", "structure": {"cell": {"a": 5.421, "b": 11.106, "c": 12.211, "beta": 107.19}, "sites": [["Cu", "4e", 0.2469, 0.0697, 0.0067], ["C", "4e", 0.2141, 0.1317, 0.5433], ["C", "4e", 0.4261, 0.1799, 0.4994], ["N", "4e", 0.1244, 0.5613, 0.5928], ["N", "4e", 0.1712, 0.5422, 0.6946], ["N", "4e", 0.2205, 0.5253, 0.7911], ["N", "4e", 0.2504, 0.6671, 0.2114], ["N", "4e", 0.3423, 0.2127, 0.9272], ["N", "4e", 0.3265, 0.6139, 0.2962], ["N", "4e", 0.3987, 0.5583, 0.3837], ["H", "4e", 0.0379, 0.1145, 0.4741], ["H", "4e", 0.1914, 0.235, 0.8577], ["H", "4e", 0.2763, 0.0513, 0.5951], ["H", "4e", 0.4035, 0.7026, 0.9304], ["H", "4e", 0.4899, 0.1855, 0.897], ["H", "4e", 0.4791, 0.1082, 0.4491], ["Cl", "4e", 0.1254, 0.2394, 0.6367]], "relaxed_in": "r²SCAN+rVV10", "starting_structure": "a measured one from the Crystallography Open Database"}, "values": {"filled_shells": {"Cu 3d": {"electrons_per_atom": 9.3, "centre_eV": -2.35, "lower_mark_eV": -4.5, "upper_mark_eV": -0.8}, "C 2p": {"electrons_per_atom": 2.9, "centre_eV": -6.1, "lower_mark_eV": -8.9, "upper_mark_eV": -3.6}, "N 2p": {"electrons_per_atom": 3.3, "centre_eV": -5.36, "lower_mark_eV": -8.5, "upper_mark_eV": -0.8}, "H 1s": {"electrons_per_atom": 0.6, "centre_eV": -6.54, "lower_mark_eV": -10.6, "upper_mark_eV": -3.2}, "Cl 3p": {"electrons_per_atom": 5.2, "centre_eV": -3.55, "lower_mark_eV": -6.5, "upper_mark_eV": -2.1}}, "shares_within_0.3_eV_of_the_valence_band_top_percent": {"N 2p": 69, "Cu 3d": 25, "Cl 3p": 1, "H 1s": 1, "the rest": 4}, "shares_within_0.3_eV_of_the_conduction_band_bottom_percent": {"Cu 3d": 48, "N 2p": 43, "H 1s": 1, "the rest": 7}, "shares_of_the_highest_filled_state_percent": {"N 2p": 72, "Cu 3d": 23, "Cl 3p": 1, "H 1s": 1, "the rest": 3}, "shares_of_the_lowest_empty_state_percent": {"Cu 3d": 55, "N 2p": 35, "H 1s": 1, "the rest": 10}}, "ground_state": {"method": "r²SCAN+rVV10", "program": "our DFT code", "energy_above_hull_meV_per_atom": 399, "magnetic_order": "antiferromagnetic"}, "notes_on_the_results": {"notes": ["What a shell has below the lowest energy that is counted, as in the 2s bands of N, O and F, is left out, so its count can be short. That limit may run through a band here, so the marks and centres of H 1s may depend on it.", "The remaining notes are on the crystal's structure and ground state.", "Its volume ends 8% smaller than in the measured structure from which it began. The calculation leaves out thermal and zero-point expansion."]}, "run_times": {"this_property": ["Our DFT code, r²SCAN+rVV10 single point with density of states (136 atoms, 3×3×3 k-mesh, 150-point k-mesh for the density of states, spin-polarised): 12 min on 16 vCPUs (AMD EPYC)."]}}